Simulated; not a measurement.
{"formula": "CsMnPO4", "space_group": "Pna2_1", "property": "Bader charges", "method": {"name": "r²SCAN+U (U = 1.7 eV on Mn), with Bader's analysis of the density", "program": "our DFT code", "known_error": "In our tests on over 100 crystals, our DFT code's and VASP's mean charges of an element differed by 0.01 e in the median, and by about 0.3 e at most, in perchlorates, where our DFT code's match a calculation with all the electrons."}, "notes": ["A Bader charge is not an oxidation state: in a salt it's usually smaller, and in an alloy it also counts how the atoms share the space.", "Our own script averages the atoms' charges, and gives any maximum of the density on a bond between two like atoms of a non-metal or metalloid to those atoms.", "The remaining notes are on the crystal's structure and ground state.", "In our tests on oxides of divalent Mn or Ni, the gap in r²SCAN with a U was mostly too narrow, by up to 1.8 eV.", "r²SCAN+U can choose the wrong magnetic order, or give one to a crystal that really has none."], "structure": {"cell": {"a": 9.297, "b": 9.593, "c": 5.57}, "sites": [["Cs", "4a", 0.0044, 0.2154, 0], ["Mn", "4a", 0.18, 0.5808, 0.0115], ["P", "4a", 0.2007, 0.4141, 0.511], ["O", "4a", 0.036, 0.4082, 0.5053], ["O", "4a", 0.2404, 0.7752, 0.1082], ["O", "4a", 0.2514, 0.5331, 0.6778], ["O", "4a", 0.241, 0.9413, 0.7553]], "relaxed_in": "r²SCAN+U (U = 1.7 eV on Mn)", "starting_structure": "a guess, made by putting other elements into another crystal's structure, and relaxing or resizing it with learned potentials"}, "values": {"mean_charges_e": {"Cs": 0.9, "Mn": 1.55, "P": 3.88, "O": -1.58}, "mean_basin_volumes_Å3": {"Cs": 36.2, "Mn": 12.5, "P": 2.8, "O": 17.4}}, "ground_state": {"method": "r²SCAN+U", "program": "our DFT code", "energy_above_hull_meV_per_atom": 0, "magnetic_order": "antiferromagnetic"}, "notes_on_the_results": {"notes": ["The basins leave out 2% of the cell, where the density is under 0.001 electrons per bohr³."]}, "run_times": {"this_property": ["Our DFT code, r²SCAN+U single point with Bader charges (28 atoms, 90 k-points, spin-polarised): 2.0 min on 16 vCPUs (Intel Xeon)."]}}